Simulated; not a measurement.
{"formula": "La2Co2In", "space_group": "Cmmm", "property": "electric field gradients and quadrupole couplings", "method": {"name": "r²SCAN", "program": "dft", "known_error": "In our tests on 74 crystals, none a known magnet or with a U, 83 quadrupole couplings lay typically 10% from the measured ones, but small ones can be far off, and in four salts with nearly degenerate d orbitals Fe's Mössbauer splittings were mostly 1.6 to 3 times too large."}, "notes": ["The gradients are for atoms at rest. Vzz is the tensor's principal value of largest size. A coupling is the size of eQVzz/h, for the isotope's tabulated quadrupole moment Q (Stone, IAEA, INDC(NDS)-0833, 2021).", "Spin–orbit coupling is left out, which can move the gradients at and beside In. In our tests it moved some heavy elements' by next to nothing, and Bi's in Bi₂Se₃ by over half.", "The gradients are those of the magnetic state, whose order, uneven filling of the orbitals or slight distortion can give a site a gradient or an asymmetry that the structure's symmetry forbids. Where it makes a site's atoms differ, the largest is given. An NQR line leaves out the hyperfine field of that order, which would split it.", "The remaining notes are on the crystal's structure and ground state.", "r²SCAN puts the magnetic metals Cr, Fe and Co too low in energy beside many of their compounds, so one that has been made can seem unstable, most of all where that element is among its competing phases.", "r²SCAN can give a metal moments that are too large, or that the real one lacks, and can choose the wrong order."], "caution": "Some of these results are doubtful; see the notes after them.", "values": {"sites": {"La": {"Vzz_1e21_V_per_m2": -6.61, "asymmetry": 0.41, "isotope": "139La", "quadrupole_coupling_size_MHz": 32.9, "highest_NQR_line_MHz": 6.93}, "Co": {"Vzz_1e21_V_per_m2": -2.22, "asymmetry": 0.41, "isotope": "59Co", "quadrupole_coupling_size_MHz": 22.5, "highest_NQR_line_MHz": 4.74}, "In": {"Vzz_1e21_V_per_m2": -5.75, "asymmetry": 0.52, "Vzz_axis": "along b (towards a neighbouring Co)", "isotope": "115In", "quadrupole_coupling_size_MHz": 107, "highest_NQR_line_MHz": 17.5}}}, "structure": {"cell": {"a": 3.961, "b": 14.374, "c": 4.223}, "sites": [["La", "4i", 0, 0.1338, 0], ["Co", "4j", 0, 0.2878, 0.5], ["In", "2c", 0.5, 0, 0.5]], "relaxed_in": "r²SCAN", "starting_structure": "a calculated one from the Alexandria database"}, "ground_state": {"method": "r²SCAN", "program": "dft", "energy_above_hull_meV_per_atom": 61, "magnetic_order": "antiferromagnetic"}, "notes_on_the_results": {"notes": ["By Löwdin's projections, In's p orbital along the axis of Vzz holds 0.83 electrons, and the two across it 0.72 each on average. These counts move charge from anions to cations, so they compare only between sites with like neighbours, and to about 0.03 electron. In our tests an imbalance of under 0.2 electron followed the gradient poorly.", "At La and Co, a coarser mesh of k-points may change the gradient by up to a quarter, or by 0.04 × 10²¹ V/m² where it is small.", "The remaining notes are on the crystal's structure and ground state.", "Learned potentials relaxed some other structures of this formula and put them higher, and DFT didn't calculate them, so one may still be lower."]}, "run_times": {"this_property": ["r²SCAN single point with electric field gradients, 2 runs (10 atoms, spin-polarised): 52 s (864 k-points) and 1.9 min (1,764 k-points) on 16 vCPUs (AMD EPYC).", "r²SCAN single point (10 atoms, 400 k-points, spin-polarised): 32 s on 16 vCPUs (AMD EPYC).", "Together these used 53 vCPU-minutes."]}}